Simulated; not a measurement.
{"formula": "Lu3AlO6", "space_group": "R-3", "property": "effective masses", "method": {"name": "r²SCAN without spin–orbit coupling or phonons, as the bare bands' conductivity masses, averaged over each edge's carriers at 300 K", "program": "The DFT code and BoltzTraP2 26.3.1", "known_error": "In our tests against HSE06 with spin–orbit coupling, r²SCAN's mean masses were 8% off for the electrons of 12 semiconductors and 13% off for the holes of nine, which were mostly too light."}, "notes": ["A carrier's mass is the harmonic mean over directions.", "The distance to the next band is the least at one k-point, among the states within 0.1 eV of the edge.", "r²SCAN puts lutetium's filled 4f level too high, so it may form the valence top here or mix into it, where a real crystal's doesn't.", "Coordinates of k are in the reciprocal axes of the conventional cell.", "The remaining notes are on the crystal's structure and ground state.", "The gap in r²SCAN is typically 20 to 30% too narrow, by our tests."], "structure": {"cell": {"a": 9.06, "c": 10.428}, "sites": [["Lu", "18f", 0.0418, 0.2679, 0.2034], ["Al", "3a", 0, 0, 0], ["Al", "3b", 0, 0, 0.5], ["O", "18f", 0.0274, 0.1818, 0.8888], ["O", "18f", 0.0272, 0.1975, 0.4028]], "relaxed_in": "r²SCAN", "starting_structure": "a calculated one from the Materials Project"}, "values": {"electron_mass_mₑ": 0.41, "electron_masses_by_direction_mₑ": {"in the ab plane": 0.41, "along c": 0.42}, "electron_density_of_states_mass_mₑ": 0.41, "effective_density_of_conduction_states_at_300_K_per_cm3": 6.6e+18, "conduction_bottom_at": "Γ", "distance_to_the_next_conduction_band_eV": 0.5, "hole_mass_mₑ": 3.0, "hole_masses_by_direction_mₑ": {"in the ab plane": 3.4, "along c": 2.4}, "hole_density_of_states_mass_mₑ": 7.1, "effective_density_of_valence_states_at_300_K_per_cm3": 4.8e+20, "valence_top_at": "zone-boundary point k = (0.5, 0.5, 0)", "distance_to_the_next_valence_band_eV": 0.03}, "ground_state": {"method": "r²SCAN", "program": "dft", "energy_above_hull_meV_per_atom": 33, "magnetic_order": "none"}, "run_times": {"this_property": ["r²SCAN single point with band energies, 6 runs (20 atoms, 54 k-points): from 8 s (bands at 3 k-points) to 56 s (bands at 320 k-points) on 4 vCPUs, summing to 3.4 min.", "BoltzTraP2, band interpolation and Boltzmann transport (20 atoms, 7 bands, 568 irreducible k-points): 25 s on 4 vCPUs (Intel Xeon).", "Together these used 15 vCPU-minutes."]}}